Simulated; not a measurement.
{"material": "amorphous SiO₂/largely crystalline HfO₂ with an oxide layer of 75% Sc and 25% Al", "family": "dipole layers between amorphous silica and largely crystalline hafnia", "design": {"dopant": "Sc", "codopant": "Al", "share": 25}, "added_cations_1e14_per_cm2": {"Al": 1.81, "Sc": 5.44}, "method": "Learned potentials made this structure. NEP89 quenched the two films, and PET-MAD relaxed them, and then, with every mass set to 25 u, melted the middle of the stack at 5000 K, held it at 3200 K for 4.5 ps, cooled it to 1400 K in 9 ps and then to 100 K, and relaxed it. r²SCAN at 500 eV (PAW, Γ point, dipole correction) then relaxed it for up to 12 steps, towards 0.12 eV/Å. Atoms tagged 0 stayed where the potentials put them, and those tagged 2 moved as one body. The undoped stacks' and crystalline oxides' values were calculated beforehand in the DFT code, with the same PAW files. A threshold shift is the vacuum step of a blank, which is the same stack with a layer of HfO₂, less this stack's.", "check_against_measurements": "This method missed its check: for six elements, differences between mean shifts were 0.32 V off, where 0.25 was allowed and predicting no change gives 0.44. That supports a large change's direction, and not its size. The other quantities are unchecked. Measured with Al alone, in other stacks: +40 mV for each 10¹⁴/cm² (Suarez-Segovia et al., IEEE Electron Device Letters), and +0.12 V for 0.56 nm of its oxide (Zheng et al., IEEE Transactions on Electron Devices, 2022). Measured with Sc alone, in other stacks: −0.05 V for a whole film of its oxide, with fixed charge taken out (Adachi et al., ECS Transactions 11(4), 157, 2007).", "limits": "There is no silicon channel, gate metal or fixed charge, and the layer was put at the interface by hand. The potentials have no explicit long-range electrostatics. PET-MAD's energies favour large dipoles more than r²SCAN's do, so it probably exaggerates differences between layers. The slab's free faces can set its gap. The melt's height is fixed by an assumed volume for each oxide, which the added thickness mostly repeats.", "note": "This is one small glass. Its step scatters from glass to glass by 0.6 to 1.2 V, depending on the layer, so only the mean of many is a prediction. A state's shares are as the DFT code divides it among the atoms, and another division would give other shares.", "zero_of_the_shifts": "The blank only adds HfO₂ to HfO₂, which should shift nothing, yet its vacuum step lies 0.26 ± 0.05 V from that of the stack with no layer, for an unknown cause. So the zero of these shifts is unsure by about that much, and those from the blank were mostly more negative than the measured ones. This layer's mean shift is negative from the blank and positive from the stack with no layer, so the calculation doesn't show which way it moves a threshold.", "threshold_shift_of_all_cells_V": {"mean": -0.063, "standard_error": 0.067, "cells": 127, "mean_from_the_stack_with_no_layer": 0.198}, "r2SCAN": {"vacuum_step_hafnia_less_silica_eV": -0.706, "slab_gap_eV": 4.277, "highest_filled_state_shares": {"O": 0.94, "Si": 0.0, "Hf": 0.03, "Al": 0.0, "Sc": 0.03}, "lowest_empty_state_shares": {"O": 0.33, "Si": 0.02, "Hf": 0.09, "Al": 0.01, "Sc": 0.56}, "threshold_shift_V": -0.864, "largest_force_left_eV_per_angstrom": 0.108, "dopants": {"Al": {"effective_coordination_number": 3.64, "oxygen_bond_angstrom": 1.755, "share_of_its_oxygens_on_Si": 0.71, "share_of_its_oxygens_on_Hf": 0.0}, "Sc": {"effective_coordination_number": 4.51, "oxygen_bond_angstrom": 2.047, "share_of_its_oxygens_on_Si": 0.43, "share_of_its_oxygens_on_Hf": 0.57}}, "Si_O_Si_bridges": 41, "oxygens_on_one_Si": 14, "O_O_bonds": 0}, "structure_from_the_learned_potentials": {"cell_angstrom": [10.5, 10.5, 29.0], "elements": "O Si Si O O Si Si O O Si O O O O O O Si Si O O O O O Si O O O O O Si O O Si Si Si O O O O O Si O Si O O Si O Si O O O O O O Si Si Si O Si O Si O O O O O Si Si Si O O O O O O O Hf O O Hf Hf O Hf O Hf O O Hf O O O Hf O O Hf O Hf O O Hf O O O O Hf O O O Hf Hf O O O Hf O Hf O Hf O O O Hf O Hf O Hf O O O Hf O O Hf O O Hf O Hf O O O Hf O O O O O Al O O O Sc Sc O Sc O O Sc O Sc Al Sc O O", "tags": "01110110100100100000110011110000010110001101001101000110001101001101100012212112121121211212222111121122221221122221211121122112121112212211212211111111111111111111", "positions_angstrom": [[3.617, 1.126, 7.561], [0.288, 0.911, 11.866], [6.74, 1.669, 11.122], [8.052, 1.171, 10.38], [2.63, 7.328, 5.734], [8.331, 5.852, 12.862], [3.106, 1.68, 11.7], [6.095, 4.151, 5.971], [8.708, 7.221, 13.699], [1.507, 3.139, 6.357], [9.418, 0.23, 6.188], [1.907, 8.25, 10.183], [2.141, 4.634, 6.118], [0.182, 6.115, 6.18], [6.096, 2.981, 10.378], [10.441, 2.784, 6.024], [6.279, 2.517, 6.161], [1.749, 6.162, 6.51], [7.219, 9.412, 7.04], [8.988, 1.961, 8.111], [2.969, 1.671, 10.094], [6.833, 2.303, 12.611], [2.459, 2.173, 5.46], [8.832, 9.543, 7.141], [5.626, 3.399, 14.604], [4.367, 8.715, 10.969], [8.779, 8.856, 16.032], [0.704, 9.846, 12.069], [9.32, 8.074, 6.744], [2.61, 7.685, 8.83], [4.846, 8.746, 6.501], [6.202, 2.205, 7.76], [6.778, 5.261, 6.962], [8.204, 7.566, 15.247], [9.443, 6.507, 7.116], [0.058, 1.124, 10.265], [5.972, 0.825, 14.743], [1.699, 2.822, 7.952], [9.465, 6.393, 8.747], [7.808, 2.2, 5.71], [0.878, 8.354, 11.434], [5.535, 6.476, 11.311], [3.26, 8.761, 6.277], [0.32, 5.406, 10.761], [5.09, 1.649, 5.445], [9.194, 1.832, 6.486], [1.244, 7.239, 12.617], [4.87, 9.896, 11.921], [9.324, 9.931, 8.639], [8.349, 6.022, 11.246], [3.969, 6.852, 9.143], [2.619, 8.9, 7.755], [6.53, 4.688, 8.461], [9.656, 1.572, 12.775], [6.668, 2.165, 14.257], [3.077, 2.262, 8.588], [6.088, 8.315, 7.407], [6.265, 6.781, 6.917], [9.643, 6.414, 10.323], [1.594, 1.828, 12.352], [3.602, 1.123, 5.93], [3.852, 2.894, 12.433], [8.343, 5.433, 6.617], [1.749, 6.509, 8.118], [6.586, 7.809, 15.162], [9.944, 7.934, 10.825], [5.746, 3.326, 8.838], [9.25, 0.913, 9.329], [5.083, 7.498, 10.155], [5.972, 8.356, 9.04], [3.092, 10.142, 5.427], [4.138, 3.494, 8.688], [9.521, 9.257, 19.155], [0.276, 7.853, 21.549], [0.325, 9.604, 23.504], [1.425, 9.693, 19.933], [1.691, 9.602, 22.029], [6.838, 5.948, 19.914], [9.561, 6.316, 19.073], [6.94, 2.596, 22.048], [0.516, 7.775, 19.4], [5.528, 0.851, 21.559], [5.191, 9.589, 15.418], [1.107, 0.875, 17.873], [9.531, 4.347, 23.14], [1.091, 4.189, 17.699], [8.383, 9.6, 23.569], [2.295, 2.586, 17.999], [8.633, 0.856, 18.074], [8.051, 4.346, 21.761], [4.257, 5.626, 13.668], [6.94, 6.097, 22.047], [3.126, 9.601, 23.564], [8.385, 6.1, 23.569], [1.69, 2.602, 22.027], [6.107, 9.994, 17.266], [5.54, 7.858, 19.482], [1.59, 8.157, 17.819], [6.33, 4.588, 17.7], [6.943, 9.598, 22.043], [9.453, 2.598, 19.722], [6.758, 9.657, 19.851], [5.57, 2.596, 23.52], [5.524, 4.345, 21.561], [1.689, 6.103, 22.029], [2.806, 7.853, 21.745], [1.386, 6.004, 19.973], [8.054, 7.848, 21.756], [9.53, 7.849, 23.139], [5.227, 4.624, 19.531], [3.946, 3.779, 18.258], [5.525, 7.842, 21.561], [8.384, 2.596, 23.573], [9.532, 0.849, 23.138], [5.57, 6.094, 23.52], [2.598, 9.83, 18.031], [0.274, 4.351, 21.548], [5.498, 0.673, 19.064], [8.629, 6.224, 16.115], [6.048, 1.953, 17.439], [0.327, 2.602, 23.505], [5.054, 3.33, 16.57], [8.098, 2.598, 14.853], [4.273, 4.35, 23.142], [5.569, 9.598, 23.51], [0.069, 4.377, 19.437], [1.208, 6.142, 15.533], [2.808, 0.85, 21.743], [6.457, 2.566, 19.852], [4.273, 7.849, 23.142], [3.999, 8.007, 14.637], [9.051, 4.206, 17.78], [10.31, 0.71, 19.433], [2.804, 4.354, 21.745], [0.326, 6.1, 23.506], [8.012, 9.469, 17.773], [0.279, 0.856, 21.547], [4.274, 0.849, 23.14], [6.971, 7.671, 18.009], [1.519, 2.775, 19.866], [8.056, 0.848, 21.753], [7.904, 5.905, 18.041], [3.127, 2.601, 23.556], [3.127, 6.103, 23.561], [1.913, 4.744, 13.285], [4.311, 6.323, 19.381], [5.657, 9.269, 13.157], [0.654, 5.478, 12.437], [3.563, 0.262, 12.329], [3.625, 1.182, 18.716], [4.246, 9.295, 19.118], [5.259, 4.403, 12.612], [2.552, 6.664, 14.273], [9.551, 4.743, 13.205], [2.234, 3.082, 14.172], [0.369, 3.172, 14.951], [3.146, 2.827, 15.982], [10.477, 4.869, 16.151], [5.74, 0.438, 11.041], [5.515, 7.204, 13.489], [9.505, 2.902, 13.894], [7.894, 2.661, 18.362], [6.884, 5.42, 13.343], [3.521, 10.095, 16.295]]}, "structure_after_r2SCAN": {"cell_angstrom": [10.5, 10.5, 29.0], "elements": "O Si Si O O Si Si O O Si O O O O O O Si Si O O O O O Si O O O O O Si O O Si Si Si O O O O O Si O Si O O Si O Si O O O O O O Si Si Si O Si O Si O O O O O Si Si Si O O O O O O O Hf O O Hf Hf O Hf O Hf O O Hf O O O Hf O O Hf O Hf O O Hf O O O O Hf O O O Hf Hf O O O Hf O Hf O Hf O O O Hf O Hf O Hf O O O Hf O O Hf O O Hf O Hf O O O Hf O O O O O Al O O O Sc Sc O Sc O O Sc O Sc Al Sc O O", "tags": "01110110100100100000110011110000010110001101001101000110001101001101100012212112121121211212222111121122221221122221211121122112121112212211212211111111111111111111", "positions_angstrom": [[3.617, 1.126, 7.561], [0.369, 0.912, 11.814], [6.791, 1.659, 11.078], [8.098, 1.144, 10.361], [2.63, 7.328, 5.734], [8.456, 5.799, 12.795], [3.195, 1.631, 11.668], [6.095, 4.151, 5.971], [8.863, 7.198, 13.55], [1.507, 3.139, 6.357], [9.418, 0.23, 6.188], [1.917, 8.272, 10.162], [2.141, 4.634, 6.118], [0.182, 6.115, 6.18], [6.127, 2.976, 10.363], [10.441, 2.784, 6.024], [6.279, 2.517, 6.161], [1.749, 6.162, 6.51], [7.219, 9.412, 7.04], [8.988, 1.961, 8.111], [3.021, 1.614, 10.068], [6.99, 2.317, 12.537], [2.459, 2.173, 5.46], [8.832, 9.543, 7.141], [5.777, 3.336, 14.488], [4.384, 8.698, 10.952], [9.02, 8.826, 15.872], [0.756, 9.852, 12.039], [9.32, 8.074, 6.744], [2.61, 7.685, 8.83], [4.846, 8.746, 6.501], [6.202, 2.205, 7.76], [6.778, 5.261, 6.962], [8.403, 7.552, 15.104], [9.443, 6.507, 7.116], [0.118, 1.127, 10.213], [6.217, 0.765, 14.599], [1.699, 2.822, 7.952], [9.465, 6.393, 8.747], [7.808, 2.2, 5.71], [0.909, 8.355, 11.426], [5.604, 6.456, 11.264], [3.26, 8.761, 6.277], [0.423, 5.438, 10.714], [5.09, 1.649, 5.445], [9.194, 1.832, 6.486], [1.329, 7.249, 12.581], [4.939, 9.87, 11.884], [9.324, 9.931, 8.639], [8.422, 5.934, 11.185], [3.969, 6.852, 9.143], [2.619, 8.9, 7.755], [6.53, 4.688, 8.461], [9.736, 1.571, 12.708], [6.859, 2.14, 14.176], [3.077, 2.262, 8.588], [6.088, 8.315, 7.407], [6.265, 6.781, 6.917], [9.707, 6.402, 10.304], [1.682, 1.812, 12.298], [3.602, 1.123, 5.93], [3.964, 2.843, 12.372], [8.343, 5.433, 6.617], [1.749, 6.509, 8.118], [6.789, 7.797, 15.041], [9.972, 7.92, 10.83], [5.746, 3.326, 8.838], [9.287, 0.91, 9.315], [5.099, 7.482, 10.14], [5.972, 8.356, 9.04], [3.092, 10.142, 5.427], [4.138, 3.494, 8.688], [9.739, 9.219, 18.975], [0.484, 7.812, 21.349], [0.533, 9.564, 23.303], [1.64, 9.662, 19.731], [1.899, 9.562, 21.828], [7.052, 5.913, 19.724], [9.781, 6.289, 18.843], [7.148, 2.555, 21.847], [0.735, 7.733, 19.198], [5.737, 0.81, 21.358], [5.393, 9.562, 15.292], [1.307, 0.833, 17.664], [9.74, 4.306, 22.939], [1.27, 4.135, 17.524], [8.592, 9.559, 23.369], [2.478, 2.545, 17.819], [8.872, 0.82, 17.864], [8.259, 4.305, 21.56], [4.423, 5.559, 13.65], [7.148, 6.056, 21.847], [3.335, 9.56, 23.363], [8.594, 6.059, 23.369], [1.899, 2.561, 21.826], [6.32, 9.966, 17.108], [5.752, 7.84, 19.285], [1.828, 8.108, 17.629], [6.49, 4.588, 17.508], [7.151, 9.557, 21.842], [9.646, 2.554, 19.536], [6.978, 9.629, 19.654], [5.778, 2.555, 23.319], [5.732, 4.305, 21.36], [1.898, 6.062, 21.828], [3.014, 7.812, 21.544], [1.589, 5.96, 19.773], [8.262, 7.807, 21.555], [9.738, 7.808, 22.938], [5.419, 4.608, 19.352], [4.121, 3.732, 18.134], [5.734, 7.801, 21.36], [8.592, 2.555, 23.372], [9.74, 0.809, 22.938], [5.779, 6.054, 23.319], [2.799, 9.799, 17.846], [0.482, 4.31, 21.347], [5.692, 0.654, 18.895], [8.815, 6.193, 15.941], [6.236, 1.933, 17.257], [0.535, 2.561, 23.304], [5.226, 3.326, 16.45], [8.263, 2.614, 14.798], [4.481, 4.309, 22.941], [5.777, 9.558, 23.31], [0.26, 4.345, 19.254], [1.39, 6.066, 15.392], [3.016, 0.81, 21.542], [6.669, 2.527, 19.665], [4.481, 7.808, 22.941], [4.189, 7.96, 14.55], [9.223, 4.17, 17.614], [10.531, 0.678, 19.238], [3.012, 4.314, 21.545], [0.534, 6.059, 23.305], [8.231, 9.441, 17.611], [0.487, 0.815, 21.347], [4.482, 0.808, 22.939], [7.194, 7.647, 17.828], [1.699, 2.712, 19.68], [8.265, 0.808, 21.552], [8.088, 5.869, 17.863], [3.336, 2.56, 23.355], [3.335, 6.062, 23.36], [2.086, 4.743, 13.131], [4.529, 6.307, 19.169], [5.804, 9.225, 13.051], [0.782, 5.491, 12.385], [3.637, 0.226, 12.337], [3.824, 1.152, 18.538], [4.456, 9.265, 18.923], [5.394, 4.335, 12.569], [2.728, 6.648, 14.175], [9.697, 4.718, 13.145], [2.393, 3.093, 14.065], [0.54, 3.153, 14.834], [3.318, 2.819, 15.839], [10.623, 4.841, 16.015], [5.761, 0.452, 11.0], [5.675, 7.149, 13.415], [9.658, 2.895, 13.818], [8.11, 2.603, 18.168], [7.021, 5.369, 13.296], [3.724, 10.114, 16.12]]}, "run_times": ["melt and quench of 2 cells with the learned potential PET-MAD, 64 runs (164 atoms): 2,057 to 5,938 s each on 4 vCPUs (AMD EPYC, Intel Xeon).", "r²SCAN relaxation, 128 runs (164 atoms): 103 to 852 s each on 16 vCPUs (AMD EPYC, Intel Xeon).", "HSE06 single point, 4 runs (164 atoms): 403 to 654 s each on 16 vCPUs (AMD EPYC)."]}